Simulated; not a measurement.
{"formula": "MgAl2O4", "space_group": "Cm", "property": "orbital make-up of the electronic states", "method": {"name": "r²SCAN, with Löwdin's projections of the states", "program": "our DFT code", "known_error": "In our tests on 61 crystals, our DFT code and VASP agreed within 0.05 eV on a centre and 1 point on a share nine times in ten, but another choice of orbitals often changes a share by 10 to 60% of itself, and typically moves a centre by 0.1 eV, or by 0.3 for an early metal's d and 0.7 for a metal's p."}, "notes": ["Our DFT code projects the states on free atoms' orbitals, made orthogonal by Löwdin's method, and our own script averages over energy, so counts and shares are approximate.", "A shell's centre is the mean energy of the middle 80% of its filled states, over all its element's atoms, and its marks are the means around their 10% and 90% points. Its count includes its share of the bonds, so a formally empty shell has one too.", "What a shell has below the lowest energy that is counted, as in the 2s bands of N, O and F, is left out, so its count can be short.", "Energies are from the valence-band top, and states are counted down to −12 eV. A shell may have gaps between its marks, so its centre is a mean and needn't be a level. Weight in a distant band can pull a mark far out, and the centre too.", "The shares of the highest filled and the lowest empty state are means over any states that are degenerate with them. Those within 0.3 eV can differ, since a flatter band nearby can outweigh that state.", "The remaining notes are on the crystal's structure and ground state.", "The gap in r²SCAN is typically 20 to 30% too narrow, by our tests."], "caution": "Some of these results are doubtful; see the notes after them.", "values": {"filled_shells": {"Al 3p": {"electrons_per_atom": 0.7, "centre_eV": -3.75, "lower_mark_eV": -5.3, "upper_mark_eV": -1.8}, "O 2p": {"electrons_per_atom": 5.3, "centre_eV": -2.53, "lower_mark_eV": -5.1, "upper_mark_eV": -0.7}}, "shares_within_0.3_eV_of_the_valence_band_top_percent": {"O 2p": 98, "the rest": 2}, "shares_within_0.3_eV_of_the_conduction_band_bottom_percent": {"Al 3p": 5, "O 2p": 4, "the rest": 91}, "shares_of_the_highest_filled_state_percent": {"O 2p": 98, "the rest": 2}, "shares_of_the_lowest_empty_state_percent": {"Al 3p": 2, "O 2p": 1, "the rest": 97}}, "structure": {"cell": {"a": 9.89, "b": 5.697, "c": 19, "beta": 100.12}, "sites": [["Mg", "2a", 0, 0, 0], ["Mg", "2a", 0.0294, 0, 0.5908], ["Mg", "2a", 0.2172, 0, 0.1574], ["Mg", "2a", 0.2772, 0, 0.3383], ["Mg", "2a", 0.3737, 0, 0.6228], ["Mg", "2a", 0.4706, 0, 0.9031], ["Mg", "2a", 0.6214, 0, 0.3713], ["Mg", "2a", 0.7809, 0, 0.8475], ["Al", "2a", 0.1256, 0, 0.8758], ["Al", "2a", 0.2474, 0, 0.7497], ["Al", "2a", 0.4938, 0, 0.499], ["Al", "2a", 0.5237, 0, 0.093], ["Al", "2a", 0.7183, 0, 0.6567], ["Al", "2a", 0.7457, 0, 0.2491], ["Al", "2a", 0.8717, 0, 0.1269], ["Al", "2a", 0.968, 0, 0.4097], ["Al", "4b", 0.2463, 0.2453, 0.999], ["Al", "4b", 0.2504, 0.2436, 0.499], ["Al", "4b", 0.4972, 0.249, 0.2489], ["Al", "4b", 0.5012, 0.2541, 0.75], ["O", "2a", 0.0404, 0, 0.1913], ["O", "2a", 0.0646, 0, 0.696], ["O", "2a", 0.1922, 0, 0.0539], ["O", "2a", 0.1968, 0, 0.5531], ["O", "2a", 0.2998, 0, 0.9404], ["O", "2a", 0.3126, 0, 0.443], ["O", "2a", 0.4326, 0, 0.797], ["O", "2a", 0.4448, 0, 0.3005], ["O", "2a", 0.56, 0, 0.6913], ["O", "2a", 0.5597, 0, 0.1885], ["O", "2a", 0.6845, 0, 0.557], ["O", "2a", 0.6903, 0, 0.0632], ["O", "2a", 0.805, 0, 0.4417], ["O", "2a", 0.8064, 0, 0.9516], ["O", "2a", 0.9349, 0, 0.3117], ["O", "2a", 0.9539, 0, 0.809], ["O", "4b", 0.0657, 0.2606, 0.4418], ["O", "4b", 0.0776, 0.2301, 0.9368], ["O", "4b", 0.1737, 0.2706, 0.3005], ["O", "4b", 0.1779, 0.222, 0.8082], ["O", "4b", 0.3152, 0.2449, 0.6912], ["O", "4b", 0.3208, 0.2816, 0.1922], ["O", "4b", 0.4244, 0.259, 0.0657], ["O", "4b", 0.4264, 0.23, 0.553]], "relaxed_in": "r²SCAN", "starting_structure": "a calculated one from the Materials Project"}, "ground_state": {"method": "r²SCAN", "program": "our DFT code", "energy_above_hull_meV_per_atom": 25, "magnetic_order": "none"}, "notes_on_the_results": {"notes": ["The rest of the states lies in shells that aren't named, such as most elements' outer s, or in no orbital, as between the atoms. At the conduction-band bottom it is so large that the named shells are a poor description. Most metals' empty p shells aren't projected on, so their neighbours' counts and shares take in part of that weight.", "The remaining notes are on the crystal's structure and ground state.", "The crystal lies 25 meV per atom above another structure of this formula, a measured one (COD 9005807) in space group Fd-3m."]}, "run_times": {"this_property": ["Our DFT code, r²SCAN single point with density of states (56 atoms, 5×5×5 k-mesh, 12×12×12 k-mesh for the density of states): 23 min on 16 vCPUs (Intel Xeon)."]}}